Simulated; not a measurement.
{"formula": "Cs2PuI2Br4", "space_group": "I4/mmm", "property": "band gap", "method": {"name": "HSE06, without phonons or spin–orbit coupling", "program": "dft", "known_error": "We have no test on such magnets, and in our tests on four magnetic dioxides of actinides HSE06 missed the measured gap by 0.3 eV on average."}, "notes": ["Whether the gap is direct is judged in the zone of the magnetic cell, which is twice as large as the crystal's primitive cell and folds its bands.", "Spin–orbit coupling, which is left out, splits a partly filled f shell, and may change this gap markedly.", "The remaining notes are on the crystal's structure and ground state.", "A partly filled 5f shell has several states in r²SCAN, and a calculation can end in one that is up to 0.1 eV per atom above the lowest, with another gap and another ranking of the magnetic orders.", "r²SCAN puts the filled 5f levels of plutonium too high and the empty ones too low, so the real gap may be much wider than r²SCAN's, as it was by 1.5 to 2 eV in our tests of three dioxides.", "r²SCAN+rVV10 can choose the wrong magnetic order, or give one to a crystal that really has none."], "caution": "The crystal's structure or ground state is in some doubt; see the notes after the results.", "values": {"band_gap_eV": 1.78, "gap_type": "indirect", "least_direct_gap_eV": 1.84, "band_gap_with_spin_orbit_eV": null}, "structure": {"cell": {"a": 7.966, "c": 11.219}, "sites": [["Cs", "4d", 0, 0.5, 0.25], ["Pu", "2a", 0, 0, 0], ["I", "4e", 0, 0, 0.2655], ["Br", "8h", 0.2438, 0.2438, 0]], "relaxed_in": "r²SCAN+rVV10", "starting_structure": "a calculated one from the Alexandria database"}, "ground_state": {"method": "r²SCAN+rVV10", "program": "dft", "energy_above_hull_meV_per_atom": 24, "band_gap_eV": 0.76, "band_gap_with_spin_orbit_eV": 0.54, "magnetic_order": "antiferromagnetic"}, "notes_on_the_results": {"notes": ["HSE06 with spin–orbit coupling isn't set up here for magnets. The change that the coupling makes in r²SCAN+rVV10 would leave a gap of 1.56 eV, but what it does to this partly filled shell there needn't hold in HSE06.", "The remaining notes are on the crystal's structure and ground state.", "The ground state's moments on plutonium are the spins alone, without the orbital moments that spin–orbit coupling brings. The real moments on plutonium, and their order, may be quite different, or they may vanish."]}, "run_times": {"this_property": ["HSE06 single point with band energies, 2 runs (18 atoms, 18 k-points, bands at 5 k-points, spin-polarised): 4.6 to 5.5 min each on 32 vCPUs.", "PBEsol+U single point, 2 runs (18 atoms, 4 k-points, spin-polarised): 19 to 33 s each on 4 vCPUs (Intel Xeon).", "PBEsol+U search for the lowest filling of the orbitals (18 atoms, 4 k-points, spin-polarised, light settings): 2.2 min on 4 vCPUs (Intel Xeon).", "Together these used 5.6 vCPU-hours."]}}